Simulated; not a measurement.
{"formula": "YBiO2S", "space_group": "P3m1", "property": "orbital make-up of the electronic states", "method": {"name": "r²SCAN, with Löwdin's projections of the states", "program": "our DFT code", "known_error": "In our tests on 61 crystals, our DFT code and VASP agreed within 0.05 eV on a centre and 1 point on a share nine times in ten, but another choice of orbitals often changes a share by 10 to 60% of itself, and typically moves a centre by 0.1 eV, or by 0.3 for an early metal's d and 0.7 for a metal's p."}, "notes": ["Our DFT code projects the states on free atoms' orbitals, made orthogonal by Löwdin's method, and our own script averages over energy, so counts and shares are approximate.", "A shell's centre is the mean energy of the middle 80% of its filled states, over all its element's atoms, and its marks are the means around their 10% and 90% points. Its count includes its share of the bonds, so a formally empty shell has one too.", "What a shell has below the lowest energy that is counted, as in the 2s bands of N, O and F, is left out, so its count can be short.", "Energies are from the valence-band top, and states are counted down to −12 eV, or −17 for Bi 6s. A shell may have gaps between its marks, so its centre is a mean and needn't be a level. Weight in a distant band can pull a mark far out, and the centre too.", "The shares of the highest filled and the lowest empty state are means over any states that are degenerate with them. Those within 0.3 eV can differ, since a flatter band nearby can outweigh that state.", "The rest of the states lies in shells that aren't named, such as most elements' outer s, or in no orbital, as between the atoms. Most metals' empty p shells aren't projected on, so their neighbours' counts and shares take in part of that weight.", "The d shell of Y is wide enough to take in part of the neighbours' states, so its weight in the filled states can be too high.", "These states are calculated without spin–orbit coupling, which would split Bi 6p.", "The remaining notes are on the crystal's structure and ground state.", "Without spin–orbit coupling, the gap in r²SCAN of a compound of Pb, Bi or Po can be far wider than the real one, as it is in PbTe and Bi₂Te₃.", "With spin–orbit coupling a gap in r²SCAN is usually too narrow, so it needn't be nearer the real one than the gap without."], "structure": {"cell": {"a": 3.868, "c": 6.74}, "sites": [["Y", "1a", 0, 0, 0], ["Bi", "1b", "1/3", "2/3", 0.4373], ["O", "1a", 0, 0, 0.3376], ["O", "1b", "1/3", "2/3", 0.0901], ["S", "1c", "2/3", "1/3", 0.733]], "relaxed_in": "r²SCAN", "starting_structure": "a calculated one from the Open Quantum Materials Database"}, "values": {"filled_shells": {"Y 4d": {"electrons_per_atom": 1.3, "centre_eV": -3.0, "lower_mark_eV": -7.4, "upper_mark_eV": -1.0}, "Bi 6s": {"electrons_per_atom": 1.8, "centre_eV": -8.61, "lower_mark_eV": -11.0, "upper_mark_eV": -0.9}, "Bi 6p": {"electrons_per_atom": 1.4, "centre_eV": -4.05, "lower_mark_eV": -6.3, "upper_mark_eV": -2.0}, "O 2p": {"electrons_per_atom": 5.0, "centre_eV": -2.98, "lower_mark_eV": -4.9, "upper_mark_eV": -1.2}, "S 3p": {"electrons_per_atom": 4.8, "centre_eV": -1.64, "lower_mark_eV": -3.9, "upper_mark_eV": -0.6}}, "shares_within_0.3_eV_of_the_valence_band_top_percent": {"S 3p": 45, "O 2p": 37, "Bi 6s": 13, "Y 4d": 2, "Bi 6p": 1, "the rest": 2}, "shares_within_0.3_eV_of_the_conduction_band_bottom_percent": {"Bi 6p": 58, "Y 4d": 8, "O 2p": 8, "S 3p": 5, "Bi 6s": 1, "the rest": 20}, "shares_of_the_highest_filled_state_percent": {"O 2p": 43, "S 3p": 41, "Bi 6s": 13, "Y 4d": 1, "the rest": 2}, "shares_of_the_lowest_empty_state_percent": {"Bi 6p": 58, "Y 4d": 10, "O 2p": 6, "S 3p": 2, "Bi 6s": 1, "the rest": 22}}, "ground_state": {"method": "r²SCAN", "program": "our DFT code", "energy_above_hull_meV_per_atom": 61, "magnetic_order": "none"}, "run_times": {"this_property": ["Our DFT code, r²SCAN single point with density of states (5 atoms, 256 k-points, 2,601-point k-mesh for the density of states): 27 s on 4 vCPUs (AMD EPYC)."]}}